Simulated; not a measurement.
{"title": "Selective deposition: MoO₂Cl₂ [dichlorodioxomolybdenum] on a layer of the inhibitor SiMe₃(NMe₂) [(dimethylamino)trimethylsilane] on bare CoSi₂(111), ending in a Si–Co–Si trilayer", "layer": {"each_molecule_binds_by": "SiMe₃(NMe₂) → SiC₅H₁₄N* + H*", "molecules_in_the_full_cell": 3, "molecules_per_nm2": 2.7, "note": "The layer is taken as given here, whether or not it would form and last at a process's temperature."}, "notation": "A star marks what is bound to the surface, and an inhibitor's group is written as its formula in square brackets.", "series": [{"series": "Selective deposition: MoO₂Cl₂ [dichlorodioxomolybdenum] on a layer of SiMe₃(NMe₂) [(dimethylamino)trimethylsilane] on each surface", "what_changes": "the surface"}, {"series": "Selective deposition: each precursor on a layer of SiMe₃(NMe₂) [(dimethylamino)trimethylsilane] on bare CoSi₂(111), ending in a Si–Co–Si trilayer", "what_changes": "the precursor"}, {"series": "Selective deposition: MoO₂Cl₂ [dichlorodioxomolybdenum] on a layer of each inhibitor on bare CoSi₂(111), ending in a Si–Co–Si trilayer", "what_changes": "the inhibitor"}], "method": {"slab": "The slab was cut from the bulk crystal, with 3 Si–Co–Si trilayers. The lowest is held at the bulk's places. Learned potentials proposed the layer's packing. For this record DFT relaxed all but the 27 held atoms of the slab's 147 (Co₂₇Si₅₇C₁₅H₄₅N₃), in a periodic cell of 11.26 by 11.26 Å at 120° (1.10 nm²) that is 30 Å high. Those atoms and that height are the full layer's.", "dft": "Plane-wave PAW DFT, with a cutoff of 540 eV (around which the plane waves fade out), a 3×3 mesh of k-points shifted from Γ by 0.5 and 0.5 of a step, Gaussian smearing of 0.2 eV and a dipole correction. Each gas is one molecule in a box, at the same cutoff. Structures were converged on r²SCAN+rVV10's own forces, to 0.05 eV/Å, or at worst 0.1, unless a doubt says otherwise, by our optimiser, in which a learned potential only chooses the next point. Each energy is then a single point with a search for lower electronic states, magnetic ones included. The values in optB88-vdW and rev-vdW-DF2 are such single points on r²SCAN+rVV10's structures, and not those methods' own minima or saddles.", "search": "The structures were proposed by the potential PET-MAD (PET-MAD-S 1.6, learned from r²SCAN without spin), with D3(BJ) added. For binding, the whole precursor was dropped on the layer from up to 32 starts, and the lowest were briefly annealed with the layer. A reaction's own start counts as bound too, unless the potential's way in to it has a hump that would hinder it. A lower start behind such a hump is noted, or listed as a reaction if it binds by over 1.8 eV. Each search's energies count from the lowest, in DFT, of a few forms of the layer alone, among them any lower one that it had itself made. These reactions were searched, unless a note says otherwise: the sort that is fastest on the clean face and up to two others, at the roomiest places that the layer leaves, and the likeliest of a few sorts of attack on the inhibitor. For each, the precursor was lowered into the layer from up to 32 starts, held with its bonds half made, and annealed. The lowest structures were climbed to saddles, or scanned along those bonds. Where the top was low, the precursor was also drawn back out by stages, to look for a higher point on its way in. DFT then converged the best path's top and its products, but didn't follow the path between them. A saddle has a negative curvature in DFT along the reacting bonds, and may have soft unstable motions besides. Where none was reached, the top is a structure that springs held, without the springs' energy, which can lie above or below the true saddle. Where the way in has a top too, the values are for the one whose free energy at 500 K is estimated to be higher, and each rate takes whichever is higher by its own method and temperature. A second learned potential also annealed some of the best structures, and its structure is used where DFT found that clearly lower. A lower pose or path, or another reaction altogether, may exist.", "states": "All of these are r²SCAN+rVV10's, unless a key names another method. An atom's number is its place in the cell, and a bonded neighbour is any atom within about 1.3 times the sum of the covalent radii, which at a saddle can be a mere contact. Energies count from the surface before the step, with any arriving gas far away. Atoms' moments are Hirshfeld's. The dipole is the whole cell's, and is positive where its positive end is on top. The room above a site is the mean distance to the inhibitors' nearest heavy atom from points 1.5, 3 and 4.5 Å above it, each counted up to 6 Å. Positions are those of the precursor and the atoms that hold it, with the vacuum along +z.", "rates": "Rates are by transition-state theory, from each named method's energies on r²SCAN+rVV10's structures, with a value for each temperature. The spread is the range of the methods' logarithms. rev-vdW-DF2 and optB88-vdW are close kin, so their agreement shows little. Gases are ideal, with their translation, rigid rotation, symmetry number and spin. Vibrations from the clean face are r²SCAN+rVV10's harmonic ones for the same sort of state without the inhibitor, so they leave out any entropy that crowding takes. Estimated vibrations come from a rule of ours, which turns a gas's rigid motions into soft vibrations and is fitted to calculated ones, so their prefactors are only typical ones. On 919 calculated states, most of them outside that fit, it misses the free energy's thermal part by 12% on average (about 13-fold in a rate at 280 °C), and by far more with bulky ligands, so it's shifted to match a like calculated state where there is one. Every site is taken to cover 0.2 nm², to match the calculated one, to ignore its neighbours and to trap each molecule that strikes it while it's empty. Desorption follows from that by detailed balance. “At once” marks a constant over kT/h, about 10¹³ s⁻¹, where this theory fails and no spread is given. A reaction's rate is how fast an unreacted site is converted for good, if that were its only reaction. A product can fall back until its by-product leaves, or until a further step uses it up, which is assumed to take a second. Only the time that a site spends unreacted is counted, so a rate can exceed that step's. The rate includes the wait for a molecule, so it can't exceed the collisions, and methods that all reach that limit may still differ on the barrier. Tunnelling, other conformers and a weakly bound molecule's free gliding are left out, so the spread isn't the whole error. These are single steps on an ideal face, and not rates of growth."}, "known_errors": ["This method's transition states missed our check against measurements: r²SCAN+rVV10 put 18 of 19, mostly of small molecules on silicon and metals, lower against the gas than experiments do, and was off by 0.38 eV on average (76% of their mean size, or 3.7 decades in a rate at 250 °C), and rev-vdW-DF2 by 0.30 eV (59%). A second check judged r²SCAN+rVV10's mean errors by pass marks that we fixed beforehand. Its measurements are mostly of small molecules, and its desorptions mostly of weakly bound ones, near 200 K. The 55 free-energy barriers to desorption from metals were 22% off, mostly too high, which passes, but is no better than guessing one value for all (rev-vdW-DF2 was 30% off, mostly too low, and misses). Without Au and Ag r²SCAN+rVV10's error is 32%, which would miss. The 31 on bare oxides and graphite were 18% off, which passes (rev-vdW-DF2 was 29% off, and misses). The 20 prefactors of desorption were 1.5 decades off, mostly too high, which only just passes, but is no better than guessing one value for all. The 16 free-energy barriers to a first reaction on metals were 26% off, mostly too low, which misses (rev-vdW-DF2 was 26% off, mostly too low, and misses). The 14 free-energy barriers to a layer's decomposition on metals were 51% off, mostly too high, which misses, and is no better than guessing one value for all (rev-vdW-DF2 was 50% off, and misses). The worst was four times too high, in a perfect layer that left its fragments no free site, and 3 more layers gave no value. The 10 chances that a precursor reacts at a collision were 4.2 decades off, too high in 8, which misses, and is no better than guessing one value for all (rev-vdW-DF2 was 4.0 decades off, too high in 8, and misses). About half of those references are our estimates from the dose that saturates a face, whereas the calculation is for its best site. The 12 chances that H₂ or CH₄ reacts at a collision with a metal were 1.6 decades off, too high in 12, which passes (rev-vdW-DF2 was 1.0 decades off, too high in 10, and passes). The 43 full layers' densities were 27% off, which misses. On metals the outcome was right for 42 of 43 molecules that react on heating, and 18 of 27 that leave whole, which misses. Another 5 of its slowest cases hadn't ended. No rate was checked for a precursor of Mo, Ru or Hf, on a native oxide, or for any precursor on a layer.", "The layer is one packing in a small periodic cell, on an ideal slab, and a missing molecule repeats in every cell. A real layer has a range of gaps, and boundaries and dirt, and can spread aside to make room. A co-reactant can also change it, as by hydrolysing a silane's remaining ligands. So these numbers don't say whether a real film grows. No barrier in a layer has been checked against a measurement.", "Forty cases on layers were searched again, from another seed and with twice the effort. In r²SCAN+rVV10, 76 bound states moved by 0.06 eV on average (5% of the binding), and three were lower by 0.2 to 0.9 eV. 126 reactions' tops moved by 0.15 eV (13% of their mean distance from the gas's level): 12 were lower by 0.2 to 1.3 eV, and 14 higher by 0.2 to 1.0. So the fastest rate at 250 °C moved over a hundredfold on 17 of 75 faces. Both searches share their potentials and their rules for sites, and can miss the same path.", "Outside the rates, energies are electronic ones, extrapolated to no smearing, with no zero-point, thermal or entropy terms and no spin–orbit coupling. They hold for this slab and coverage, and the slab's size wasn't varied for this case.", "These are calculated steps on ideal slabs, and no forecast of whether or where a film grows, even where the methods agree. A rule that we built on such steps called 22 of 50 published cases of selective deposition rightly (44%), where always saying “no selectivity” gets 25."], "on_the_full_layer": {"the_layer_alone": {"room_above_the_roomiest_site_Å": 2.7, "work_function_eV": 3.86, "dipole_e_Å": 0.81}, "binding": {"doubts": ["Some of these results are doubtful; see the notes after them."], "value": {"quantity": "adsorption energy of the whole precursor, which is negative where it binds", "eV": {"r²SCAN+rVV10": -0.48, "optB88-vdW": -0.66, "rev-vdW-DF2": -0.48}, "agreement": "The slab's 3 methods with dispersion agree on the sign, and span 0.18 eV, or 38% of r²SCAN+rVV10's value."}, "held_by": "no bond or hydrogen bond, going by distances", "shortest_distances_Å": {"its Mo to an inhibitor's H": 3.32}, "height_of_its_Mo_above_the_undisturbed_layer's_highest_heavy_atom_Å": 1.5, "bader_charge_of_the_bound_molecule_e": -0.23, "notes_on_the_results": {"doubts": ["The whole precursor also has a lower state between the inhibitors. In r²SCAN+rVV10 it lies at -1.51 eV from the gas, and a held structure on that way in at -0.13. The rates don't wait in it, and so may be too high where it's cool."]}}, "reactions": [{"sort": "scission of its Mo–Cl bond", "equation": "MoO₂Cl₂ → MoO₂Cl* + Cl*"}, {"sort": "scission of its Mo–O bond", "equation": "MoO₂Cl₂ → MoOCl₂* + O*", "outcome": "Its products didn't keep their bonds as DFT relaxed them."}], "not_searched": ["No attack on the inhibitor was searched, since none of the usual sorts suits it and this precursor."], "rates": {"celsius": [250, 400, 550], "gas_pressure_Pa": 10, "log10_collisions_with_a_site_per_second": [4.2, 4.2, 4.1], "the_whole_molecule": {"vibrations": "estimated", "entropy_of_adsorption_J_per_mol_K_at_400_C_and_1_bar": -163, "desorption": {"log10_rate_constant_per_second": {"r²SCAN+rVV10": ["at once", "at once", "at once"], "rev-vdW-DF2": ["at once", "at once", "at once"], "optB88-vdW": [11.4, 12.6, "at once"]}}, "log10_share_of_sites_taken_if_it_did_not_react": {"r²SCAN+rVV10": [-8.9, -9.7, -10.2], "rev-vdW-DF2": [-8.9, -9.8, -10.2], "optB88-vdW": [-7.2, -8.4, -9.1], "spread": [1.7, 1.4, 1.1]}}, "reactions": [{"equation": "MoO₂Cl₂ → MoO₂Cl* + Cl*"}]}}, "on_the_layer_with_one_molecule_missing": {"the_layer_alone": {"room_above_the_roomiest_site_Å": 3.7, "work_function_eV": 4.01, "dipole_e_Å": 0.73}, "binding": {"value": {"quantity": "adsorption energy of the whole precursor, which is negative where it binds", "eV": {"r²SCAN+rVV10": -2.81, "optB88-vdW": -2.37, "rev-vdW-DF2": -2.28}, "agreement": "The slab's 3 methods with dispersion agree on the sign, and span 0.53 eV, or 19% of r²SCAN+rVV10's value."}, "held_by": "bonding of its O to the face's Si, bonding of its Cl to the face's Si and bonding of its Mo to the face's Si", "shortest_distances_Å": {"its Cl to the face's Si": 2.26, "its O to the face's Si": 1.71}, "height_of_its_Mo_above_the_undisturbed_layer's_highest_heavy_atom_Å": -3.9, "bader_charge_of_the_bound_molecule_e": -1.95}, "reactions": [{"sort": "scission of its Mo–Cl bond", "equation": "MoO₂Cl₂ → MoO₂Cl* + Cl*"}], "not_searched": ["No further reaction was searched, since in the learned potential the precursor reacts freely with the face itself."], "rates": {"celsius": [250, 400, 550], "gas_pressure_Pa": 10, "log10_collisions_with_a_site_per_second": [4.2, 4.2, 4.1], "the_whole_molecule": {"vibrations": "estimated", "entropy_of_adsorption_J_per_mol_K_at_400_C_and_1_bar": -217, "desorption": {"log10_prefactor_per_second_at_400_C": 19.3, "arrhenius_activation_energy_eV_at_400_C": {"r²SCAN+rVV10": 2.72, "rev-vdW-DF2": 2.19, "optB88-vdW": 2.28}, "log10_rate_constant_per_second": {"r²SCAN+rVV10": [-7.0, -1.1, 2.6], "rev-vdW-DF2": [-1.9, 2.9, 5.8], "optB88-vdW": [-2.7, 2.2, 5.3], "spread": [5.1, 4.0, 3.2]}}, "log10_share_of_sites_taken_if_it_did_not_react": {"r²SCAN+rVV10": [0.0, 0.0, 0.0], "rev-vdW-DF2": [0.0, 0.0, -1.7], "optB88-vdW": [0.0, 0.0, -1.2], "spread": [0.0, 0.0, 1.7]}}, "reactions": [{"equation": "MoO₂Cl₂ → MoO₂Cl* + Cl*"}]}}, "run_times": ["annealing of the layer with the learned potential PET-MAD and D3(BJ), 2 runs (125 to 147 atoms): 647 to 686 s each on 16 vCPUs (AMD EPYC, Intel Xeon).", "search for the precursor's poses on the layer with the learned potential PET-MAD and D3(BJ), 2 runs (130 to 152 atoms): 705 to 971 s each on 16 vCPUs (AMD EPYC, Intel Xeon).", "search for the precursor's reaction in the layer with the learned potential PET-MAD and D3(BJ), 3 runs (130 to 152 atoms): 2,925 to 4,859 s each on 16 vCPUs (Intel Xeon).", "r²SCAN+rVV10 relaxation of a molecule in the DFT code, with the learned potential PET-MAD choosing the steps (5 atoms): 22 s on 8 vCPUs (AMD EPYC).", "r²SCAN+rVV10 single point of a molecule in the DFT code, with a search for lower electronic states (5 atoms): 33 s on 8 vCPUs (AMD EPYC).", "r²SCAN+rVV10 relaxation, with the learned potential PET-MAD choosing the steps, 10 runs (125 to 152 atoms): 85 to 867 s each on 16 vCPUs (AMD EPYC, Intel Xeon).", "anneals by molecular dynamics, and relaxations with a learned potential, and not DFT, 5 runs (130 to 152 atoms): 128 to 175 s each on one shared H100.", "r²SCAN+rVV10 single point, with a search for lower electronic states, 11 runs (125 to 152 atoms): 868 to 5,186 s each on 16 vCPUs (AMD EPYC, Intel Xeon).", "r²SCAN+rVV10 held relaxation, with the learned potential PET-MAD choosing the steps (152 atoms): 169 s on 16 vCPUs (AMD EPYC).", "r²SCAN+rVV10 search for a saddle in the DFT code, with the learned potential PET-MAD choosing the steps, 3 runs (130 to 152 atoms): 1,636 to 7,747 s each on 16 vCPUs (AMD EPYC, Intel Xeon).", "rev-vdW-DF2 single point, with a search for lower electronic states, 9 runs (125 to 152 atoms): 482 to 1,771 s each on 16 vCPUs (Intel Xeon).", "optB88-vdW single point, with a search for lower electronic states, 9 runs (125 to 152 atoms): 327 to 2,219 s each on 16 vCPUs (AMD EPYC, Intel Xeon).", "rev-vdW-DF2 single point of a molecule in the DFT code, with a search for lower electronic states (5 atoms): 16 s on 8 vCPUs (AMD EPYC).", "optB88-vdW single point of a molecule in the DFT code, with a search for lower electronic states (5 atoms): 15 s on 8 vCPUs (AMD EPYC).", "rev-vdW-DF2 single point, with a search for lower electronic states (152 atoms): 484 s on 32 vCPUs (Intel Xeon).", "optB88-vdW single point, with a search for lower electronic states (152 atoms): 277 s on 32 vCPUs (Intel Xeon)."]}